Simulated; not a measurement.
{"formula": "K2TlHgBr5", "space_group": "Cmc2_1", "property": "orbital make-up of the electronic states", "method": {"name": "r²SCAN+rVV10, with Löwdin's projections of the states", "program": "our DFT code", "known_error": "In our tests on 61 crystals, our DFT code and VASP agreed within 0.05 eV on a centre and 1 point on a share nine times in ten, but another choice of orbitals often changes a share by 10 to 60% of itself, and typically moves a centre by 0.1 eV, or by 0.3 for an early metal's d and 0.7 for a metal's p."}, "notes": ["Our DFT code projects the states on free atoms' orbitals, made orthogonal by Löwdin's method, and our own script averages over energy, so counts and shares are approximate.", "A shell's centre is the mean energy of the middle 80% of its filled states, over all its element's atoms, and its marks are the means around their 10% and 90% points. Its count includes its share of the bonds, so a formally empty shell has one too.", "Energies are from the valence-band top, and states are counted down to −17 eV. A shell may have gaps between its marks, so its centre is a mean and needn't be a level. Weight in a distant band can pull a mark far out, and the centre too.", "The shares of the highest filled and the lowest empty state are means over any states that are degenerate with them. Those within 0.3 eV can differ, since a flatter band nearby can outweigh that state.", "These states are calculated without spin–orbit coupling, which would split Br 4p, Hg 5d and Tl 6p.", "The remaining notes are on the crystal's structure and ground state.", "Without spin–orbit coupling, the gap in r²SCAN+rVV10 of a halide of Tl or Pb is typically about 10% too narrow."], "caution": "Some of these results are doubtful; see the notes after them.", "structure": {"cell": {"a": 4.301, "b": 18.796, "c": 15.363}, "sites": [["K", "4a", 0, 0.074, 0], ["K", "4a", 0, 0.1439, 0.3574], ["Tl", "4a", 0, 0.4489, 0.2034], ["Hg", "4a", 0, 0.2408, 0.6079], ["Br", "4a", 0, 0.1015, 0.5669], ["Br", "4a", 0, 0.2438, 0.9761], ["Br", "4a", 0, 0.2852, 0.2349], ["Br", "4a", 0, 0.3778, 0.655], ["Br", "4a", 0, 0.487, 0.8909]], "relaxed_in": "r²SCAN+rVV10", "starting_structure": "a calculated one from the Alexandria database"}, "values": {"filled_shells": {"K 3p": {"electrons_per_atom": 6.0, "centre_eV": -12.68, "lower_mark_eV": -12.8, "upper_mark_eV": -12.6}, "Tl 6s": {"electrons_per_atom": 1.9, "centre_eV": -3.7, "lower_mark_eV": -4.9, "upper_mark_eV": -0.2}, "Tl 6p": {"electrons_per_atom": 0.9, "centre_eV": null, "lower_mark_eV": null, "upper_mark_eV": -1.2}, "Hg 5d": {"electrons_per_atom": 10.0, "centre_eV": -5.93, "lower_mark_eV": -6.3, "upper_mark_eV": -4.9}, "Br 4p": {"electrons_per_atom": 5.6, "centre_eV": -1.72, "lower_mark_eV": -3.5, "upper_mark_eV": -0.7}}, "shares_within_0.3_eV_of_the_valence_band_top_percent": {"Br 4p": 75, "Tl 6s": 21, "Hg 5d": 1, "Tl 6p": 1, "the rest": 2}, "shares_within_0.3_eV_of_the_conduction_band_bottom_percent": {"Br 4p": 36, "Tl 6p": 4, "Tl 6s": 1, "the rest": 59}, "shares_of_the_highest_filled_state_percent": {"Br 4p": 75, "Tl 6s": 22, "Tl 6p": 1, "Hg 5d": 1, "the rest": 2}, "shares_of_the_lowest_empty_state_percent": {"Br 4p": 34, "Tl 6s": 3, "Tl 6p": 2, "the rest": 60}}, "ground_state": {"method": "r²SCAN+rVV10", "program": "our DFT code", "energy_above_hull_meV_per_atom": 79, "magnetic_order": "none"}, "notes_on_the_results": {"notes": ["Part of Tl 6p lies far down, among the s bands, which pull its lower mark down to −14.3 eV, and can pull its centre too, which comes out at −4.16 eV, so neither is given as a value.", "The highest energy at which K 3p holds most of the states is −12.42 eV, and the next band begins 2.15 eV above that.", "The rest of the states lies in shells that aren't named, such as most elements' outer s, or in no orbital, as between the atoms. At the conduction-band bottom it is so large that the named shells are a poor description. Most metals' empty p shells aren't projected on, so their neighbours' counts and shares take in part of that weight.", "The remaining notes are on the crystal's structure and ground state.", "The crystal's relaxation moved far from the starting structure."]}, "run_times": {"this_property": ["Our DFT code, r²SCAN+rVV10 single point with density of states (18 atoms, 108 k-points, 676-point k-mesh for the density of states): 2.5 min on 16 vCPUs (Intel Xeon)."]}}